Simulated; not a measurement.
{"formula": "Sc4ZrRu", "space_group": "P4/mmm", "property": "plasma frequency and Fermi velocity", "method": {"name": "r²SCAN", "program": "The DFT code and BoltzTraP2 26.3.1", "known_error": "In our tests on 28 metals, its plasma frequencies missed the measured ones by 13% in the median and were mostly too high, most of all in the magnets Fe and FeSn, at 1.7 and 2.6 times the measured."}, "notes": ["BoltzTraP2 interpolated the bands from 363 irreducible k-points. The sums over the Fermi surface are at 300 K, without spin–orbit coupling. The plasma frequency is Drude's, unscreened. All electrons are taken to have one mean free path λ, which isn't calculated. Correlations that make electrons heavier are left out."], "structure": {"cell": {"a": 3.244, "c": 12.6}, "sites": [["Sc", "2g", 0, 0, 0.3799], ["Sc", "2h", 0.5, 0.5, 0.1739], ["Zr", "1a", 0, 0, 0], ["Ru", "1d", 0.5, 0.5, 0.5]], "relaxed_in": "r²SCAN", "starting_structure": "a calculated one from the Alexandria database"}, "values": {"plasma_frequency_eV": 2.97, "rms_fermi_velocity_1e5_m_per_s": 2.87, "resistivity_times_mean_free_path_1e-16_ohm_m2": 17.2, "lowest_plasma_frequency_eV": 2.36, "highest_plasma_frequency_eV": 3.23, "resistivity_times_mean_free_path_along_best_axis_1e-16_ohm_m2": 14.4, "resistivity_times_mean_free_path_along_worst_axis_1e-16_ohm_m2": 27.7}, "ground_state": {"method": "r²SCAN", "program": "dft", "energy_above_hull_meV_per_atom": 41, "magnetic_order": "none"}, "notes_on_the_results": {"notes": ["The plasma frequency is 3.23 eV in the ab plane and 2.36 along c, with a root mean square of 2.97. On their own k-mesh, these sums have 0.90 states per eV and atom at the Fermi level.", "The resistivity times λ is 14.4 × 10⁻¹⁶ Ω m² in the ab plane and 27.7 along c, with a harmonic mean of 17.2."]}, "run_times": {"this_property": ["r²SCAN single point with band energies, 2 runs (6 atoms, 324 k-points): 12 s (bands at 72 k-points) and 14 s (bands at 162 k-points) on 4 vCPUs (AMD EPYC).", "r²SCAN single point with band energies, 3 runs (6 atoms, 324 k-points): from 9 s (bands at 363 k-points) to 10 s (bands at 320 k-points) on 16 vCPUs (AMD EPYC), summing to 28 s.", "BoltzTraP2, band interpolation and Boltzmann transport, 3 runs (6 atoms, 5 bands): from 3 s (72 irreducible k-points) to 4 s (363 irreducible k-points) on 4 vCPUs (AMD EPYC), summing to 10 s.", "Together these used 9.9 vCPU-minutes."]}}